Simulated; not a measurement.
{"formula": "FeN", "space_group": "F-43m", "property": "Bader charges", "method": {"name": "r²SCAN, with Bader's analysis of the density", "program": "our DFT code", "known_error": "In our tests on over 100 crystals, our DFT code's and VASP's mean charges of an element differed by 0.01 e in the median, and by about 0.3 e at most, in perchlorates, where our DFT code's match a calculation with all the electrons."}, "notes": ["A Bader charge is not an oxidation state: in a salt it's usually smaller, and in an alloy it also counts how the atoms share the space.", "Our own script averages the atoms' charges, and gives any maximum of the density on a bond between two like atoms of a non-metal or metalloid to those atoms.", "The remaining notes are on the crystal's structure and ground state.", "r²SCAN can choose the wrong magnetic order, or give one to a crystal that really has none."], "caution": "The crystal's structure or ground state is in some doubt; see the notes after the results.", "structure": {"cell": {"a": 4.44}, "sites": [["Fe", "4a", 0, 0, 0], ["N", "4c", 0.25, 0.25, 0.25]], "relaxed_in": "r²SCAN", "starting_structure": "a measured one from the Crystallography Open Database"}, "values": {"mean_charges_e": {"Fe": 1.43, "N": -1.43}, "mean_basin_volumes_Å3": {"Fe": 9.4, "N": 12.5}}, "ground_state": {"method": "r²SCAN", "program": "our DFT code", "energy_above_hull_meV_per_atom": 0, "magnetic_order": "antiferromagnetic"}, "notes_on_the_results": {"notes": ["The remaining notes are on the crystal's structure and ground state.", "Its volume ends 10% larger than in the measured structure from which it began, which is beyond the usual error.", "Calculated moments can open a gap as narrow as this crystal's in one that is really a metal, as r²SCAN's do in TaSe₂, though a real gap may also be wider."]}, "run_times": {"this_property": ["Our DFT code, r²SCAN single point with Bader charges (8 atoms, 432 k-points, spin-polarised): 11 s on 4 vCPUs (AMD EPYC)."]}}